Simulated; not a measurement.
{"formula": "ZrMo2O8", "space_group": "C2/m", "property": "large polarons", "method": {"name": "r²SCAN+rVV10, by Fröhlich's model and Feynman's solution of it, from the band masses, the Born charges and the vibrations at Γ, with the response to a field in r²SCAN", "program": "dft", "known_error": "In our tests on six simple semiconductors and halides, the electrons' coupling lay within 20% of the value that follows from measurements in five (listed by Devreese, arXiv:cond-mat/0004497) and was half of it in CuCl (whose measured phonon we took from memory), and holes, edges of d or f bands and compounds of Pb, Bi or Po weren't tested."}, "notes": ["Masses are in electron masses, at the polar phonons' energy from each band edge, and α is the Fröhlich coupling. The model leaves out short-range forces, which can trap a carrier whatever its α.", "Here k is in the reciprocal vectors of the cell that is given.", "The remaining notes are on the crystal's structure and ground state.", "In a wide-gap oxide of Ti, V, Nb, Ta, Mo or W, the gap in r²SCAN+rVV10 is typically 0 to 15% below the measured edge of absorption, by our tests."], "caution": "The crystal's structure or ground state is in some doubt; see the notes after the results.", "values": {"electron_frohlich_coupling": 2.84, "electron_polaron_binding_meV": 200, "electron_polaron_mass_m_e": 2.1, "hole_frohlich_coupling": 4.17, "hole_polaron_binding_meV": 309, "hole_polaron_mass_m_e": 9.0, "mean_longitudinal_polar_phonon_meV": 69}, "structure": {"cell": {"a": 9.713, "b": 6.024, "c": 5.384, "beta": 94.35}, "sites": [["Zr", "2a", 0, 0, 0], ["Mo", "4i", 0.3452, 0, 0.3171], ["O", "4i", 0.1612, 0, 0.2839], ["O", "4i", 0.3882, 0, 0.6324], ["O", "8j", 0.107, 0.2446, 0.8243]], "relaxed_in": "r²SCAN+rVV10", "starting_structure": "a calculated one from the Materials Project"}, "ground_state": {"method": "r²SCAN+rVV10", "program": "dft", "energy_above_hull_meV_per_atom": 26, "magnetic_order": "none"}, "notes_on_the_results": {"notes": ["ε∞ is 4.22 and ε₀ is 17.1, and 1/ε∞ − 1/ε₀, as a mean over directions, is 0.176. The longitudinal polar modes that screen most lie between 33 and 122 meV. One mean stands for them only roughly.", "Electrons, at the zone-boundary point k = (0, 0, 0.5): the conductivity mass is 1.1, and α uses ⟨√m⟩² = 1.2. Summed over the polar modes, α is 2.84, and with a mean phonon of 68 meV the length √(ħ/2mω) is 6.9 Å. The polaron is bound by 200 meV, and its mass is 2.1. With the band's anisotropy, the coupling adds to the polaron's mass, to first order, as α = 3.18 would in a round band. By direction and band, the masses run from about 0.63 to 3.4 or more, so one mass stands for them only roughly. Another valley at Γ, 0.12 eV further from the gap, is left out.", "Holes, at a point near k = (0, 0.25, 0): the conductivity mass is 3.1, and α uses ⟨√m⟩² = 2.6. Summed over the polar modes, α is 4.17, and with a mean phonon of 70 meV the length √(ħ/2mω) is 4.6 Å. The polaron is bound by 309 meV, and its mass is 9.0. So heavy a carrier, with so short a length, may really be a small polaron, which this model doesn't describe. Another valley at a point near k = (0.85, 0, 0.36), 0.14 eV further from the gap, is left out.", "Each band within 0.12 eV of an edge is calculated out to 0.4 Å⁻¹ from it, and interpolated smoothly between the calculated directions. The conductivity mass is from the carriers' mean squared speed in those bands, by Boltzmann's weights. Their kT is set to two fifths of the phonons' energy, so that a parabolic band's current would be carried at that energy.", "For the coupling and the range of masses, a band is taken as a parabola in each direction, which understates α and the polaron's mass where it flattens further out. Where it doesn't reach the phonons' energy, the parabola is fitted where it comes nearest to that, and is rough. In the coupling, a split-off band counts by its Boltzmann factor at 300 K, or is left out if it's over 0.04 eV away and flat in some direction. A polaron's mass is the conductivity mass times the factor that Feynman's whole solution gives for the ellipsoid that best fits its band.", "The remaining notes are on the crystal's structure and ground state.", "The crystal's relaxation moved far from the starting structure.", "The crystal lies 26 meV per atom above another structure of this formula, a measured one (COD 1540280) in space group C2/c."]}, "run_times": {"this_property": ["r²SCAN+rVV10 finite-difference Γ-point phonons with their ground state (11 atoms, 72 k-points): 2.3 min on 16 vCPUs (AMD EPYC).", "r²SCAN DFPT permittivity and Born charges with their ground state (11 atoms, 72 k-points, 288-point k-mesh for the field's response in a reduced basis): 52 s on 16 vCPUs (AMD EPYC).", "r²SCAN+rVV10 single point with band energies, 2 runs (11 atoms, 72 k-points): 8 s (bands at 196 k-points) and 11 s (bands at 105 k-points) on 16 vCPUs (AMD EPYC).", "r²SCAN+rVV10 single point with band energies, 5 runs (11 atoms, 72 k-points): from 6 s to 8 s (both of those: bands at 10 k-points) on 4 vCPUs (AMD EPYC), summing to 36 s.", "Together these used 59 vCPU-minutes."]}}